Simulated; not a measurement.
{"material": "amorphous Hf₀.₇Pr₀.₃O₁.₃₅N₀.₃₄ on GaN", "family": "amorphous insulators on GaN and silicon carbide", "design": {"channel": "GaN", "host": "Hf", "guest": "Pr", "share": 0.3, "nitrogen": 0.2}, "what": "one periodic stack of amorphous Hf₀.₇Pr₀.₃O₁.₃₅N₀.₃₄ and GaN(0001), with two interfaces", "formula": "Ga120Hf28Pr12H18N136O59", "method": "Quenched from the melt with the learned potential PET-MAD, and partly relaxed in r²SCAN (our DFT code) with the channel's inner planes held. The barriers use this stack's line-up, HSE06 edges for the channel, and dielectric-dependent PBE0 edges for the vibrating glass. The channel is two mirrored halves, whose backs are capped with hydrogen and face each other across a gap.", "check_against_measurements": {"summary": "Barriers for holes were compared with 18 photoemission values from three groups, mostly of simple oxides on GaN. A change of insulator within one group's values was 0.63 eV off, against 1.03 eV for predicting no change, but among the metal oxides alone it was hardly better than predicting no change. Barriers for electrons failed the same check (1.6 eV off, no better than no change), and oxynitrides, the interface's own dipole and the other properties are unchecked.", "properties": {"barrier for holes": {"bar": "missed, with an error in a change of 0.63 eV, where 0.5 was allowed and predicting no change gives 1.03", "least_change_taken_as_resolved": "0.65 eV"}}, "failed": {"barrier for electrons": "an error in a change of 1.63 eV, against a bar of 0.50 and 1.60 for predicting no change"}}, "known_limit": "Against 12 measured cases on GaN and SiC, ten of this method's conduction edges were within about 0.8 eV, as often high as low. MgO's was about 3 eV too low, and that of an oxide of Al and Ti 1.5 eV too high. So a change in the barrier for electrons between insulators was no better than predicting none. Where our DFT code holds a lanthanide's 4f shell in the core, it uses pslibrary's PAW files with an added f projector. That projector was set by agreement with VASP, so a repeat in VASP isn't wholly independent.", "caveats": ["The learned potential treated Pr as La. DFT has Pr with its 4f shell in the core, so the edges leave out any 4f levels.", "By our own rule, a cell is partly crystallised if its cations' strongest Bragg peak is over half a perfect crystal's. Glassy ones have 0.15 to 0.4 of it, and some lie between.", "The hybrid's gaps of these glasses can miss those of real films by about 2 eV either way. Silica's is 9.9 eV against a measured 8.9 (Afanas'ev and Stesmans, 2000), and MgO's barriers on GaN are 2.3 eV for holes and 0.1 for electrons, against a measured 1.2 and 2.8 (Supardan and colleagues, 2019)."], "against_photoemission": "This very pair wasn't compared. In the check's HfO₂ on GaN, the barrier for holes is 0.31 eV above the median of 2 series of measurements (whose values span 1.3 eV). Nitrogen moves the valence edge, and this design may miss by another amount.", "quench_ps": 13.8, "partly_crystallised": false, "strongest_bragg_peak_of_the_cations": 0.253, "barriers_ev": {"electrons": 1.692, "holes": -0.472}, "r2scan_gap_at_one_k_point_ev": 0.895, "largest_force_left_ev_angstrom": 0.155, "structure_from_learned_potential": {"lattice_angstrom": [[9.567, 5.524, 0.0], [-9.567, 5.524, 0.0], [0.0, 0.0, 46.351]], "sites_fractional": [["Ga", 0.0017, 0.4962, 0.603], ["Ga", 0.1749, 0.8369, 0.6056], ["Ga", 0.0063, 0.0021, 0.6087], ["Ga", 0.1704, 0.3338, 0.6069], ["Ga", 0.3404, 0.6702, 0.6001], ["Ga", 0.3431, 0.167, 0.609], ["Ga", 0.4972, 0.4957, 0.6038], ["Ga", 0.6723, 0.8247, 0.6056], ["Ga", 0.5098, 0.0015, 0.6047], ["Ga", 0.6728, 0.3394, 0.6066], ["Ga", 0.8509, 0.6712, 0.6011], ["Ga", 0.8346, 0.1658, 0.606], ["N", 0.1683, 0.6673, 0.5912], ["N", 0.3411, 0.0016, 0.5926], ["N", 0.1747, 0.1684, 0.5941], ["N", 0.3332, 0.4977, 0.5903], ["N", 0.5121, 0.8373, 0.5903], ["N", 0.5028, 0.3315, 0.5922], ["N", 0.6721, 0.6587, 0.5911], ["N", 0.8377, 0.9992, 0.5932], ["N", 0.6718, 0.1716, 0.5923], ["N", 0.8375, 0.4973, 0.5899], ["N", 0.0132, 0.844, 0.591], ["N", 0.0033, 0.3297, 0.5917], ["Ga", 0.166, 0.6671, 0.5487], ["Ga", 0.3343, 0.001, 0.5498], ["Ga", 0.168, 0.1666, 0.5508], ["Ga", 0.3328, 0.4983, 0.5484], ["Ga", 0.5029, 0.8352, 0.5485], ["Ga", 0.5, 0.3321, 0.5497], ["Ga", 0.6667, 0.6656, 0.5488], ["Ga", 0.8345, 0.0, 0.5502], ["Ga", 0.6678, 0.1679, 0.5496], ["Ga", 0.8328, 0.4984, 0.5483], ["Ga", 0.0027, 0.8365, 0.5489], ["Ga", 0.0006, 0.3321, 0.5492], ["N", 0.0, 0.5, 0.5355], ["N", 0.1667, 0.8333, 0.5355], ["N", 0.0, 0.0, 0.5355], ["N", 0.1667, 0.3333, 0.5355], ["N", 0.3333, 0.6667, 0.5355], ["N", 0.3333, 0.1667, 0.5355], ["N", 0.5, 0.5, 0.5355], ["N", 0.6667, 0.8333, 0.5355], ["N", 0.5, 0.0, 0.5355], ["N", 0.6667, 0.3333, 0.5355], ["N", 0.8333, 0.6667, 0.5355], ["N", 0.8333, 0.1667, 0.5355], ["Ga", 0.0, 0.5, 0.4933], ["Ga", 0.1667, 0.8333, 0.4933], ["Ga", 0.0, 0.0, 0.4933], ["Ga", 0.1667, 0.3333, 0.4933], ["Ga", 0.3333, 0.6667, 0.4933], ["Ga", 0.3333, 0.1667, 0.4933], ["Ga", 0.5, 0.5, 0.4933], ["Ga", 0.6667, 0.8333, 0.4933], ["Ga", 0.5, 0.0, 0.4933], ["Ga", 0.6667, 0.3333, 0.4933], ["Ga", 0.8333, 0.6667, 0.4933], ["Ga", 0.8333, 0.1667, 0.4933], ["N", 0.1667, 0.6667, 0.4795], ["N", 0.3333, 1.0, 0.4795], ["N", 0.1667, 0.1667, 0.4795], ["N", 0.3333, 0.5, 0.4795], ["N", 0.5, 0.8333, 0.4795], ["N", 0.5, 0.3333, 0.4795], ["N", 0.6667, 0.6667, 0.4795], ["N", 0.8333, 1.0, 0.4795], ["N", 0.6667, 0.1667, 0.4795], ["N", 0.8333, 0.5, 0.4795], ["N", 0.0, 0.8333, 0.4795], ["N", 1.0, 0.3333, 0.4795], ["Ga", 0.1667, 0.6667, 0.4372], ["Ga", 0.3333, 1.0, 0.4372], ["Ga", 0.1667, 0.1667, 0.4372], ["Ga", 0.3333, 0.5, 0.4372], ["Ga", 0.5, 0.8333, 0.4372], ["Ga", 0.5, 0.3333, 0.4372], ["Ga", 0.6667, 0.6667, 0.4372], ["Ga", 0.8333, 1.0, 0.4372], ["Ga", 0.6667, 0.1667, 0.4372], ["Ga", 0.8333, 0.5, 0.4372], ["Ga", 0.0, 0.8333, 0.4372], ["Ga", 1.0, 0.3333, 0.4372], ["N", 0.0, 0.5, 0.4234], ["N", 0.1667, 0.8333, 0.4234], ["N", 0.0, 0.0, 0.4234], ["N", 0.1667, 0.3333, 0.4234], ["N", 0.3333, 0.6667, 0.4234], ["N", 0.3333, 0.1667, 0.4234], ["N", 0.5, 0.5, 0.4234], ["N", 0.6667, 0.8333, 0.4234], ["N", 0.5, 0.0, 0.4234], ["N", 0.6667, 0.3333, 0.4234], ["N", 0.8333, 0.6667, 0.4234], ["N", 0.8333, 0.1667, 0.4234], ["Ga", 0.0, 0.5, 0.3812], ["Ga", 0.1667, 0.8333, 0.3812], ["Ga", 0.0, 0.0, 0.3812], ["Ga", 0.1667, 0.3333, 0.3812], ["Ga", 0.3333, 0.6667, 0.3812], ["Ga", 0.3333, 0.1667, 0.3812], ["Ga", 0.5, 0.5, 0.3812], ["Ga", 0.6667, 0.8333, 0.3812], ["Ga", 0.5, 0.0, 0.3812], ["Ga", 0.6667, 0.3333, 0.3812], ["Ga", 0.8333, 0.6667, 0.3812], ["Ga", 0.8333, 0.1667, 0.3812], ["N", 0.1667, 0.6667, 0.3674], ["N", 0.3333, 1.0, 0.3674], ["N", 0.1667, 0.1667, 0.3674], ["N", 0.3333, 0.5, 0.3674], ["N", 0.5, 0.8333, 0.3674], ["N", 0.5, 0.3333, 0.3674], ["N", 0.6667, 0.6667, 0.3674], ["N", 0.8333, 1.0, 0.3674], ["N", 0.6667, 0.1667, 0.3674], ["N", 0.8333, 0.5, 0.3674], ["N", 0.0, 0.8333, 0.3674], ["N", 1.0, 0.3333, 0.3674], ["H", 0.3333, 1.0, 0.3454], ["H", 0.1667, 0.1667, 0.3454], ["H", 0.3333, 0.5, 0.3454], ["H", 0.5, 0.8333, 0.3454], ["H", 0.6667, 0.6667, 0.3454], ["H", 0.6667, 0.1667, 0.3454], ["H", 0.8333, 0.5, 0.3454], ["H", 0.0, 0.8333, 0.3454], ["H", 1.0, 0.3333, 0.3454], ["Ga", 0.9929, 0.5008, 0.9972], ["Ga", 0.1618, 0.83, 0.9998], ["Ga", 0.9994, 0.9998, 0.9998], ["Ga", 0.1623, 0.3328, 0.9986], ["Ga", 0.3269, 0.6642, 0.9991], ["Ga", 0.3231, 0.1632, 0.0026], ["Ga", 0.4933, 0.4978, 0.0083], ["Ga", 0.6566, 0.8335, 0.999], ["Ga", 0.4937, 0.0059, 0.0002], ["Ga", 0.6635, 0.337, 0.0014], ["Ga", 0.8293, 0.6676, 0.9994], ["Ga", 0.8318, 0.1678, 0.0072], ["N", 0.1587, 0.662, 0.0136], ["N", 0.3262, 0.9982, 0.0148], ["N", 0.1593, 0.1671, 0.015], ["N", 0.3271, 0.4976, 0.015], ["N", 0.4936, 0.8372, 0.0133], ["N", 0.4947, 0.3307, 0.0153], ["N", 0.6621, 0.6676, 0.0134], ["N", 0.829, 0.9978, 0.0128], ["N", 0.6644, 0.1696, 0.014], ["N", 0.8303, 0.5025, 0.0134], ["N", 0.9938, 0.8317, 0.0139], ["N", 0.9966, 0.3371, 0.0137], ["Ga", 0.1653, 0.666, 0.0555], ["Ga", 0.3318, 0.9987, 0.0565], ["Ga", 0.1654, 0.1669, 0.0564], ["Ga", 0.3306, 0.5, 0.0571], ["Ga", 0.4985, 0.8334, 0.0555], ["Ga", 0.4993, 0.3317, 0.0576], ["Ga", 0.6684, 0.6685, 0.0567], ["Ga", 0.8334, 0.9982, 0.0565], ["Ga", 0.6649, 0.1665, 0.0571], ["Ga", 0.8347, 0.5012, 0.0558], ["Ga", 0.0002, 0.8333, 0.0559], ["Ga", 0.0018, 0.3363, 0.0564], ["N", 0.0, 0.5, 0.0698], ["N", 0.1667, 0.8333, 0.0698], ["N", 0.0, 0.0, 0.0698], ["N", 0.1667, 0.3333, 0.0698], ["N", 0.3333, 0.6667, 0.0698], ["N", 0.3333, 0.1667, 0.0698], ["N", 0.5, 0.5, 0.0698], ["N", 0.6667, 0.8333, 0.0698], ["N", 0.5, 0.0, 0.0698], ["N", 0.6667, 0.3333, 0.0698], ["N", 0.8333, 0.6667, 0.0698], ["N", 0.8333, 0.1667, 0.0698], ["Ga", 0.0, 0.5, 0.1121], ["Ga", 0.1667, 0.8333, 0.1121], ["Ga", 0.0, 0.0, 0.1121], ["Ga", 0.1667, 0.3333, 0.1121], ["Ga", 0.3333, 0.6667, 0.1121], ["Ga", 0.3333, 0.1667, 0.1121], ["Ga", 0.5, 0.5, 0.1121], ["Ga", 0.6667, 0.8333, 0.1121], ["Ga", 0.5, 0.0, 0.1121], ["Ga", 0.6667, 0.3333, 0.1121], ["Ga", 0.8333, 0.6667, 0.1121], ["Ga", 0.8333, 0.1667, 0.1121], ["N", 0.1667, 0.6667, 0.1259], ["N", 0.3333, 1.0, 0.1259], ["N", 0.1667, 0.1667, 0.1259], ["N", 0.3333, 0.5, 0.1259], ["N", 0.5, 0.8333, 0.1259], ["N", 0.5, 0.3333, 0.1259], ["N", 0.6667, 0.6667, 0.1259], ["N", 0.8333, 1.0, 0.1259], ["N", 0.6667, 0.1667, 0.1259], ["N", 0.8333, 0.5, 0.1259], ["N", 0.0, 0.8333, 0.1259], ["N", 1.0, 0.3333, 0.1259], ["Ga", 0.1667, 0.6667, 0.1681], ["Ga", 0.3333, 1.0, 0.1681], ["Ga", 0.1667, 0.1667, 0.1681], ["Ga", 0.3333, 0.5, 0.1681], ["Ga", 0.5, 0.8333, 0.1681], ["Ga", 0.5, 0.3333, 0.1681], ["Ga", 0.6667, 0.6667, 0.1681], ["Ga", 0.8333, 1.0, 0.1681], ["Ga", 0.6667, 0.1667, 0.1681], ["Ga", 0.8333, 0.5, 0.1681], ["Ga", 0.0, 0.8333, 0.1681], ["Ga", 1.0, 0.3333, 0.1681], ["N", 0.0, 0.5, 0.1819], ["N", 0.1667, 0.8333, 0.1819], ["N", 0.0, 0.0, 0.1819], ["N", 0.1667, 0.3333, 0.1819], ["N", 0.3333, 0.6667, 0.1819], ["N", 0.3333, 0.1667, 0.1819], ["N", 0.5, 0.5, 0.1819], ["N", 0.6667, 0.8333, 0.1819], ["N", 0.5, 0.0, 0.1819], ["N", 0.6667, 0.3333, 0.1819], ["N", 0.8333, 0.6667, 0.1819], ["N", 0.8333, 0.1667, 0.1819], ["Ga", 0.0, 0.5, 0.2241], ["Ga", 0.1667, 0.8333, 0.2241], ["Ga", 0.0, 0.0, 0.2241], ["Ga", 0.1667, 0.3333, 0.2241], ["Ga", 0.3333, 0.6667, 0.2241], ["Ga", 0.3333, 0.1667, 0.2241], ["Ga", 0.5, 0.5, 0.2241], ["Ga", 0.6667, 0.8333, 0.2241], ["Ga", 0.5, 0.0, 0.2241], ["Ga", 0.6667, 0.3333, 0.2241], ["Ga", 0.8333, 0.6667, 0.2241], ["Ga", 0.8333, 0.1667, 0.2241], ["N", 0.1667, 0.6667, 0.2379], ["N", 0.3333, 1.0, 0.2379], ["N", 0.1667, 0.1667, 0.2379], ["N", 0.3333, 0.5, 0.2379], ["N", 0.5, 0.8333, 0.2379], ["N", 0.5, 0.3333, 0.2379], ["N", 0.6667, 0.6667, 0.2379], ["N", 0.8333, 1.0, 0.2379], ["N", 0.6667, 0.1667, 0.2379], ["N", 0.8333, 0.5, 0.2379], ["N", 0.0, 0.8333, 0.2379], ["N", 1.0, 0.3333, 0.2379], ["H", 0.3333, 1.0, 0.2599], ["H", 0.1667, 0.1667, 0.2599], ["H", 0.3333, 0.5, 0.2599], ["H", 0.5, 0.8333, 0.2599], ["H", 0.6667, 0.6667, 0.2599], ["H", 0.6667, 0.1667, 0.2599], ["H", 0.8333, 0.5, 0.2599], ["H", 0.0, 0.8333, 0.2599], ["H", 1.0, 0.3333, 0.2599], ["Hf", 0.3373, 0.5293, 0.665], ["Pr", 0.9062, 0.2382, 0.7419], ["Pr", 0.3775, 0.6079, 0.7977], ["O", 0.8741, 0.3639, 0.7881], ["Hf", 0.6748, 0.7149, 0.9297], ["O", 0.9924, 0.4829, 0.644], ["Pr", 0.4499, 0.4749, 0.8774], ["Hf", 0.1539, 0.5005, 0.9376], ["Hf", 0.2714, 0.324, 0.7504], ["O", 0.7272, 0.7926, 0.7204], ["O", 0.0223, 0.9996, 0.9602], ["O", 0.9177, 0.662, 0.6957], ["O", 0.3636, 0.1649, 0.6495], ["O", 0.2622, 0.241, 0.7915], ["O", 0.0039, 0.1391, 0.9045], ["N", 0.847, 0.8423, 0.909], ["Pr", 0.5569, 0.1829, 0.6774], ["O", 0.4182, 0.0802, 0.8053], ["O", 0.6282, 0.516, 0.7106], ["O", 0.495, 0.0514, 0.9614], ["O", 0.6524, 0.0034, 0.8911], ["O", 0.9088, 0.6762, 0.6391], ["O", 0.0316, 0.901, 0.7421], ["N", 0.3836, 0.2317, 0.732], ["Pr", 0.0224, 0.6098, 0.7863], ["O", 0.0071, 0.4255, 0.707], ["Hf", 0.2919, 0.1078, 0.8789], ["O", 0.7095, 0.8275, 0.8569], ["Hf", 0.5202, 0.6206, 0.7236], ["O", 0.7128, 0.0676, 0.7101], ["O", 0.8473, 0.5953, 0.8264], ["O", 0.4723, 0.4898, 0.6449], ["O", 0.1708, 0.9686, 0.8492], ["Hf", 0.9945, 0.3246, 0.6688], ["Hf", 0.8636, 0.7267, 0.7308], ["O", 0.4274, 0.0635, 0.9055], ["Hf", 0.1585, 0.178, 0.9364], ["O", 0.2184, 0.6781, 0.9085], ["Hf", 0.884, 0.25, 0.8196], ["O", 0.1502, 0.8216, 0.9607], ["O", 0.9416, 0.6485, 0.9083], ["Hf", 0.1788, 0.5816, 0.8701], ["N", 0.3588, 0.6221, 0.8536], ["Hf", 0.202, 0.5701, 0.7279], ["N", 0.1722, 0.3525, 0.6491], ["N", 0.4807, 0.2396, 0.859], ["O", 0.5014, 0.7645, 0.6911], ["Hf", 0.376, 0.8332, 0.6679], ["O", 0.8227, 0.6699, 0.9587], ["O", 0.2606, 0.7265, 0.8028], ["Hf", 0.5912, 0.3804, 0.7456], ["Hf", 0.5887, 0.1515, 0.8731], ["Hf", 0.5143, 0.8128, 0.8619], ["N", 0.1744, 0.4525, 0.7632], ["Hf", 0.7477, 0.9288, 0.8161], ["O", 0.4309, 0.9415, 0.858], ["Hf", 0.5381, 0.9167, 0.7265], ["O", 0.1478, 0.7055, 0.7429], ["O", 0.8311, 0.1742, 0.6469], ["N", 0.1779, 0.4225, 0.8981], ["N", 0.5143, 0.4958, 0.8268], ["O", 0.0452, 0.3977, 0.8451], ["Hf", 0.4275, 0.2844, 0.8179], ["O", 0.6758, 0.3659, 0.6466], ["Hf", 0.0414, 0.6557, 0.6659], ["Hf", 0.618, 0.1696, 0.7862], ["O", 0.1456, 0.9886, 0.9103], ["Hf", 0.0866, 0.2647, 0.8692], ["O", 0.9654, 0.4806, 0.9561], ["Pr", 0.2767, 0.9633, 0.747], ["O", 0.4288, 0.7147, 0.7462], ["O", 0.1214, 0.7094, 0.8503], ["N", 0.1458, 0.3251, 0.9589], ["Pr", 0.0423, 0.0211, 0.7856], ["O", 0.9918, 0.1748, 0.6936], ["N", 0.9089, 0.0944, 0.8462], ["O", 0.5308, 0.7171, 0.9031], ["O", 0.6943, 0.7877, 0.6435], ["O", 0.7988, 0.8009, 0.7987], ["N", 0.3159, 0.6438, 0.96], ["O", 0.6744, 0.2563, 0.7445], ["O", 0.2126, 0.6418, 0.6832], ["Pr", 0.4217, 0.8407, 0.9316], ["O", 0.013, 0.0097, 0.649], ["Pr", 0.6991, 0.5846, 0.6625], ["O", 0.3233, 0.1788, 0.9632], ["Hf", 0.2776, 0.8898, 0.8241], ["O", 0.2008, 0.8272, 0.6471], ["N", 0.5916, 0.3448, 0.7907], ["Hf", 0.0131, 0.8309, 0.9347], ["O", 0.6431, 0.8257, 0.96], ["O", 0.5038, 0.9918, 0.7626], ["N", 0.325, 0.4696, 0.7081], ["O", 0.5463, 0.8432, 0.818], ["O", 0.4876, 0.5075, 0.761], ["Hf", 0.8223, 0.9861, 0.8858], ["Hf", 0.791, 0.4834, 0.93], ["O", 0.076, 0.1667, 0.7483], ["Pr", 0.191, 0.1629, 0.678], ["N", 0.8075, 0.0949, 0.7883], ["Hf", 0.6962, 0.5697, 0.8012], ["O", 0.3715, 0.6884, 0.6391], ["O", 0.6939, 0.1893, 0.8338], ["O", 0.6356, 0.5219, 0.9166], ["O", 0.2492, 0.2531, 0.8573], ["N", 0.795, 0.5832, 0.7616], ["N", 0.4046, 0.9536, 0.7042], ["O", 0.3474, 0.2599, 0.9127], ["Hf", 0.4842, 0.203, 0.9378], ["O", 0.5192, 0.0002, 0.6454], ["Pr", 0.7951, 0.9665, 0.6748], ["Pr", 0.9501, 0.7567, 0.8617], ["O", 0.6487, 0.3554, 0.9622], ["O", 0.137, 0.878, 0.7937], ["O", 0.6841, 0.2975, 0.9081]]}, "structure_after_r2scan": {"lattice_angstrom": [[9.567, 5.524, 0.0], [-9.567, 5.524, 0.0], [0.0, 0.0, 46.351]], "sites_fractional": [["Ga", 0.0001, 0.4957, 0.6032], ["Ga", 0.1737, 0.8366, 0.6058], ["Ga", 0.0024, 0.9997, 0.6097], ["Ga", 0.1684, 0.3319, 0.6077], ["Ga", 0.3398, 0.6705, 0.6012], ["Ga", 0.337, 0.1659, 0.6105], ["Ga", 0.4968, 0.4949, 0.6042], ["Ga", 0.671, 0.8225, 0.6055], ["Ga", 0.5082, 0.0029, 0.6056], ["Ga", 0.6696, 0.3369, 0.6078], ["Ga", 0.8497, 0.6699, 0.601], ["Ga", 0.8334, 0.165, 0.6046], ["N", 0.1678, 0.6669, 0.5912], ["N", 0.3395, 0.0025, 0.5929], ["N", 0.1707, 0.1663, 0.5942], ["N", 0.3326, 0.4978, 0.5908], ["N", 0.5109, 0.8376, 0.5907], ["N", 0.4993, 0.3289, 0.5927], ["N", 0.6711, 0.657, 0.5907], ["N", 0.8357, 0.9972, 0.5927], ["N", 0.67, 0.1714, 0.592], ["N", 0.835, 0.4948, 0.59], ["N", 0.0119, 0.8433, 0.591], ["N", 0.0032, 0.3302, 0.5913], ["Ga", 0.1662, 0.6672, 0.549], ["Ga", 0.3343, 0.0015, 0.5504], ["Ga", 0.1676, 0.1663, 0.5513], ["Ga", 0.3324, 0.4983, 0.549], ["Ga", 0.5028, 0.8355, 0.549], ["Ga", 0.4994, 0.3315, 0.5504], ["Ga", 0.6665, 0.6651, 0.5489], ["Ga", 0.8344, 0.9995, 0.5503], ["Ga", 0.6671, 0.1679, 0.5498], ["Ga", 0.8323, 0.4978, 0.5487], ["Ga", 0.0028, 0.8368, 0.5492], ["Ga", 0.001, 0.3325, 0.5494], ["N", 0.0, 0.5, 0.5355], ["N", 0.1667, 0.8333, 0.5355], ["N", 0.0, 0.0, 0.5355], ["N", 0.1667, 0.3333, 0.5355], ["N", 0.3333, 0.6667, 0.5355], ["N", 0.3333, 0.1667, 0.5355], ["N", 0.5, 0.5, 0.5355], ["N", 0.6667, 0.8333, 0.5355], ["N", 0.5, 0.0, 0.5355], ["N", 0.6667, 0.3333, 0.5355], ["N", 0.8333, 0.6667, 0.5355], ["N", 0.8333, 0.1667, 0.5355], ["Ga", 0.0, 0.5, 0.4933], ["Ga", 0.1667, 0.8333, 0.4933], ["Ga", 0.0, 0.0, 0.4933], ["Ga", 0.1667, 0.3333, 0.4933], ["Ga", 0.3333, 0.6667, 0.4933], ["Ga", 0.3333, 0.1667, 0.4933], ["Ga", 0.5, 0.5, 0.4933], ["Ga", 0.6667, 0.8333, 0.4933], ["Ga", 0.5, 0.0, 0.4933], ["Ga", 0.6667, 0.3333, 0.4933], ["Ga", 0.8333, 0.6667, 0.4933], ["Ga", 0.8333, 0.1667, 0.4933], ["N", 0.1667, 0.6667, 0.4795], ["N", 0.3333, 1.0, 0.4795], ["N", 0.1667, 0.1667, 0.4795], ["N", 0.3333, 0.5, 0.4795], ["N", 0.5, 0.8333, 0.4795], ["N", 0.5, 0.3333, 0.4795], ["N", 0.6667, 0.6667, 0.4795], ["N", 0.8333, 1.0, 0.4795], ["N", 0.6667, 0.1667, 0.4795], ["N", 0.8333, 0.5, 0.4795], ["N", 0.0, 0.8333, 0.4795], ["N", 1.0, 0.3333, 0.4795], ["Ga", 0.1667, 0.6667, 0.4372], ["Ga", 0.3333, 1.0, 0.4372], ["Ga", 0.1667, 0.1667, 0.4372], ["Ga", 0.3333, 0.5, 0.4372], ["Ga", 0.5, 0.8333, 0.4372], ["Ga", 0.5, 0.3333, 0.4372], ["Ga", 0.6667, 0.6667, 0.4372], ["Ga", 0.8333, 1.0, 0.4372], ["Ga", 0.6667, 0.1667, 0.4372], ["Ga", 0.8333, 0.5, 0.4372], ["Ga", 0.0, 0.8333, 0.4372], ["Ga", 1.0, 0.3333, 0.4372], ["N", 0.0, 0.5, 0.4234], ["N", 0.1667, 0.8333, 0.4234], ["N", 0.0, 0.0, 0.4234], ["N", 0.1667, 0.3333, 0.4234], ["N", 0.3333, 0.6667, 0.4234], ["N", 0.3333, 0.1667, 0.4234], ["N", 0.5, 0.5, 0.4234], ["N", 0.6667, 0.8333, 0.4234], ["N", 0.5, 0.0, 0.4234], ["N", 0.6667, 0.3333, 0.4234], ["N", 0.8333, 0.6667, 0.4234], ["N", 0.8333, 0.1667, 0.4234], ["Ga", 0.0, 0.5, 0.3812], ["Ga", 0.1667, 0.8333, 0.3812], ["Ga", 0.0, 0.0, 0.3812], ["Ga", 0.1667, 0.3333, 0.3812], ["Ga", 0.3333, 0.6667, 0.3812], ["Ga", 0.3333, 0.1667, 0.3812], ["Ga", 0.5, 0.5, 0.3812], ["Ga", 0.6667, 0.8333, 0.3812], ["Ga", 0.5, 0.0, 0.3812], ["Ga", 0.6667, 0.3333, 0.3812], ["Ga", 0.8333, 0.6667, 0.3812], ["Ga", 0.8333, 0.1667, 0.3812], ["N", 0.1667, 0.6667, 0.3674], ["N", 0.3333, 1.0, 0.3674], ["N", 0.1667, 0.1667, 0.3674], ["N", 0.3333, 0.5, 0.3674], ["N", 0.5, 0.8333, 0.3674], ["N", 0.5, 0.3333, 0.3674], ["N", 0.6667, 0.6667, 0.3674], ["N", 0.8333, 1.0, 0.3674], ["N", 0.6667, 0.1667, 0.3674], ["N", 0.8333, 0.5, 0.3674], ["N", 0.0, 0.8333, 0.3674], ["N", 1.0, 0.3333, 0.3674], ["H", 0.3333, 1.0, 0.3454], ["H", 0.1667, 0.1667, 0.3454], ["H", 0.3333, 0.5, 0.3454], ["H", 0.5, 0.8333, 0.3454], ["H", 0.6667, 0.6667, 0.3454], ["H", 0.6667, 0.1667, 0.3454], ["H", 0.8333, 0.5, 0.3454], ["H", 0.0, 0.8333, 0.3454], ["H", 1.0, 0.3333, 0.3454], ["Ga", 0.9948, 0.5015, 0.9963], ["Ga", 0.1631, 0.83, 0.9992], ["Ga", 0.0011, 1.0, 0.9994], ["Ga", 0.1637, 0.3341, 0.9976], ["Ga", 0.3294, 0.6653, 0.9977], ["Ga", 0.3257, 0.1642, 0.0018], ["Ga", 0.4946, 0.4991, 0.0071], ["Ga", 0.6581, 0.8347, 0.9978], ["Ga", 0.4949, 0.0056, 0.9989], ["Ga", 0.6653, 0.3383, 0.0002], ["Ga", 0.831, 0.6685, 0.9984], ["Ga", 0.8335, 0.1689, 0.0062], ["N", 0.1608, 0.6623, 0.0133], ["N", 0.3284, 0.9989, 0.0143], ["N", 0.1615, 0.1679, 0.0145], ["N", 0.3287, 0.4987, 0.0146], ["N", 0.496, 0.8383, 0.0129], ["N", 0.497, 0.3324, 0.0148], ["N", 0.6638, 0.669, 0.0129], ["N", 0.8304, 0.9987, 0.0126], ["N", 0.6655, 0.1703, 0.0134], ["N", 0.8319, 0.5032, 0.0129], ["N", 0.9952, 0.8319, 0.0137], ["N", 0.9978, 0.3379, 0.0134], ["Ga", 0.1656, 0.6659, 0.055], ["Ga", 0.3321, 0.9987, 0.0559], ["Ga", 0.1657, 0.1671, 0.0559], ["Ga", 0.3307, 0.5, 0.0565], ["Ga", 0.4987, 0.8337, 0.055], ["Ga", 0.4995, 0.3319, 0.057], ["Ga", 0.6685, 0.6687, 0.0561], ["Ga", 0.8334, 0.9983, 0.0559], ["Ga", 0.6649, 0.1665, 0.0564], ["Ga", 0.8349, 0.5014, 0.0552], ["Ga", 0.0001, 0.8331, 0.0555], ["Ga", 0.0019, 0.3365, 0.0559], ["N", 0.0, 0.5, 0.0698], ["N", 0.1667, 0.8333, 0.0698], ["N", 0.0, 0.0, 0.0698], ["N", 0.1667, 0.3333, 0.0698], ["N", 0.3333, 0.6667, 0.0698], ["N", 0.3333, 0.1667, 0.0698], ["N", 0.5, 0.5, 0.0698], ["N", 0.6667, 0.8333, 0.0698], ["N", 0.5, 0.0, 0.0698], ["N", 0.6667, 0.3333, 0.0698], ["N", 0.8333, 0.6667, 0.0698], ["N", 0.8333, 0.1667, 0.0698], ["Ga", 0.0, 0.5, 0.1121], ["Ga", 0.1667, 0.8333, 0.1121], ["Ga", 0.0, 0.0, 0.1121], ["Ga", 0.1667, 0.3333, 0.1121], ["Ga", 0.3333, 0.6667, 0.1121], ["Ga", 0.3333, 0.1667, 0.1121], ["Ga", 0.5, 0.5, 0.1121], ["Ga", 0.6667, 0.8333, 0.1121], ["Ga", 0.5, 0.0, 0.1121], ["Ga", 0.6667, 0.3333, 0.1121], ["Ga", 0.8333, 0.6667, 0.1121], ["Ga", 0.8333, 0.1667, 0.1121], ["N", 0.1667, 0.6667, 0.1259], ["N", 0.3333, 1.0, 0.1259], ["N", 0.1667, 0.1667, 0.1259], ["N", 0.3333, 0.5, 0.1259], ["N", 0.5, 0.8333, 0.1259], ["N", 0.5, 0.3333, 0.1259], ["N", 0.6667, 0.6667, 0.1259], ["N", 0.8333, 1.0, 0.1259], ["N", 0.6667, 0.1667, 0.1259], ["N", 0.8333, 0.5, 0.1259], ["N", 0.0, 0.8333, 0.1259], ["N", 1.0, 0.3333, 0.1259], ["Ga", 0.1667, 0.6667, 0.1681], ["Ga", 0.3333, 1.0, 0.1681], ["Ga", 0.1667, 0.1667, 0.1681], ["Ga", 0.3333, 0.5, 0.1681], ["Ga", 0.5, 0.8333, 0.1681], ["Ga", 0.5, 0.3333, 0.1681], ["Ga", 0.6667, 0.6667, 0.1681], ["Ga", 0.8333, 1.0, 0.1681], ["Ga", 0.6667, 0.1667, 0.1681], ["Ga", 0.8333, 0.5, 0.1681], ["Ga", 0.0, 0.8333, 0.1681], ["Ga", 1.0, 0.3333, 0.1681], ["N", 0.0, 0.5, 0.1819], ["N", 0.1667, 0.8333, 0.1819], ["N", 0.0, 0.0, 0.1819], ["N", 0.1667, 0.3333, 0.1819], ["N", 0.3333, 0.6667, 0.1819], ["N", 0.3333, 0.1667, 0.1819], ["N", 0.5, 0.5, 0.1819], ["N", 0.6667, 0.8333, 0.1819], ["N", 0.5, 0.0, 0.1819], ["N", 0.6667, 0.3333, 0.1819], ["N", 0.8333, 0.6667, 0.1819], ["N", 0.8333, 0.1667, 0.1819], ["Ga", 0.0, 0.5, 0.2241], ["Ga", 0.1667, 0.8333, 0.2241], ["Ga", 0.0, 0.0, 0.2241], ["Ga", 0.1667, 0.3333, 0.2241], ["Ga", 0.3333, 0.6667, 0.2241], ["Ga", 0.3333, 0.1667, 0.2241], ["Ga", 0.5, 0.5, 0.2241], ["Ga", 0.6667, 0.8333, 0.2241], ["Ga", 0.5, 0.0, 0.2241], ["Ga", 0.6667, 0.3333, 0.2241], ["Ga", 0.8333, 0.6667, 0.2241], ["Ga", 0.8333, 0.1667, 0.2241], ["N", 0.1667, 0.6667, 0.2379], ["N", 0.3333, 1.0, 0.2379], ["N", 0.1667, 0.1667, 0.2379], ["N", 0.3333, 0.5, 0.2379], ["N", 0.5, 0.8333, 0.2379], ["N", 0.5, 0.3333, 0.2379], ["N", 0.6667, 0.6667, 0.2379], ["N", 0.8333, 1.0, 0.2379], ["N", 0.6667, 0.1667, 0.2379], ["N", 0.8333, 0.5, 0.2379], ["N", 0.0, 0.8333, 0.2379], ["N", 1.0, 0.3333, 0.2379], ["H", 0.3333, 1.0, 0.2599], ["H", 0.1667, 0.1667, 0.2599], ["H", 0.3333, 0.5, 0.2599], ["H", 0.5, 0.8333, 0.2599], ["H", 0.6667, 0.6667, 0.2599], ["H", 0.6667, 0.1667, 0.2599], ["H", 0.8333, 0.5, 0.2599], ["H", 0.0, 0.8333, 0.2599], ["H", 1.0, 0.3333, 0.2599], ["Hf", 0.335, 0.5243, 0.6647], ["Pr", 0.9151, 0.2395, 0.7407], ["Pr", 0.3754, 0.614, 0.7959], ["O", 0.8541, 0.3433, 0.7862], ["Hf", 0.6778, 0.7131, 0.929], ["O", 0.9955, 0.483, 0.6437], ["Pr", 0.4435, 0.4787, 0.8775], ["Hf", 0.1598, 0.5075, 0.9367], ["Hf", 0.2896, 0.3405, 0.7469], ["O", 0.7426, 0.8214, 0.7227], ["O", 0.0244, 0.999, 0.9601], ["O", 0.9176, 0.6635, 0.6948], ["O", 0.3407, 0.1602, 0.6509], ["O", 0.2639, 0.2463, 0.7877], ["O", 0.0102, 0.1418, 0.9051], ["N", 0.8506, 0.8393, 0.9085], ["Pr", 0.5234, 0.1919, 0.6825], ["O", 0.4042, 0.0811, 0.8018], ["O", 0.651, 0.5571, 0.7114], ["O", 0.4979, 0.0474, 0.96], ["O", 0.6462, 0.9984, 0.891], ["O", 0.9101, 0.6723, 0.6384], ["O", 0.052, 0.9084, 0.7364], ["N", 0.4113, 0.2697, 0.724], ["Pr", 0.0124, 0.6049, 0.7893], ["O", 0.0115, 0.4246, 0.7063], ["Hf", 0.2928, 0.1106, 0.8787], ["O", 0.7236, 0.8328, 0.8576], ["Hf", 0.5307, 0.6494, 0.7239], ["O", 0.7121, 0.0924, 0.7081], ["O", 0.8333, 0.5769, 0.8276], ["O", 0.4743, 0.492, 0.6447], ["O", 0.1654, 0.9604, 0.8516], ["Hf", 0.9886, 0.319, 0.6681], ["Hf", 0.8682, 0.7341, 0.7298], ["O", 0.4303, 0.0635, 0.9035], ["Hf", 0.1615, 0.1772, 0.9366], ["O", 0.2264, 0.6878, 0.9066], ["Hf", 0.8956, 0.248, 0.8178], ["O", 0.1479, 0.8167, 0.9606], ["O", 0.9439, 0.646, 0.9068], ["Hf", 0.1805, 0.5864, 0.8687], ["N", 0.3588, 0.6306, 0.8511], ["Hf", 0.1984, 0.5701, 0.7279], ["N", 0.1685, 0.3474, 0.6496], ["N", 0.4754, 0.2291, 0.8561], ["O", 0.5211, 0.7928, 0.6911], ["Hf", 0.3785, 0.8404, 0.6686], ["O", 0.8218, 0.6682, 0.9579], ["O", 0.2775, 0.7614, 0.7959], ["Hf", 0.607, 0.4061, 0.7443], ["Hf", 0.59, 0.1498, 0.8702], ["Hf", 0.523, 0.8159, 0.8586], ["N", 0.1732, 0.4512, 0.7627], ["Hf", 0.7718, 0.9347, 0.8174], ["O", 0.439, 0.9425, 0.8545], ["Hf", 0.5474, 0.9387, 0.7259], ["O", 0.1241, 0.6883, 0.7438], ["O", 0.8328, 0.1717, 0.6445], ["N", 0.1831, 0.4305, 0.8967], ["N", 0.5068, 0.4993, 0.8263], ["O", 0.0541, 0.3998, 0.8424], ["Hf", 0.419, 0.2902, 0.8167], ["O", 0.6667, 0.3641, 0.6474], ["Hf", 0.0431, 0.6558, 0.6659], ["Hf", 0.6223, 0.1948, 0.7858], ["O", 0.1516, 0.9925, 0.9115], ["Hf", 0.0875, 0.2669, 0.8692], ["O", 0.9698, 0.4828, 0.9555], ["Pr", 0.2733, 0.9201, 0.7537], ["O", 0.4247, 0.7317, 0.7454], ["O", 0.1156, 0.6983, 0.8444], ["N", 0.1483, 0.3289, 0.958], ["Pr", 0.0527, 0.0326, 0.7783], ["O", 0.9729, 0.1658, 0.6929], ["N", 0.9037, 0.103, 0.8495], ["O", 0.5362, 0.7167, 0.9015], ["O", 0.6941, 0.7822, 0.6428], ["O", 0.8261, 0.8054, 0.8034], ["N", 0.3257, 0.6473, 0.9587], ["O", 0.6781, 0.276, 0.7426], ["O", 0.2154, 0.649, 0.6837], ["Pr", 0.4347, 0.8453, 0.929], ["O", 0.9988, 0.0016, 0.6495], ["Pr", 0.7032, 0.5861, 0.6625], ["O", 0.3286, 0.1785, 0.9626], ["Hf", 0.2743, 0.8961, 0.8238], ["O", 0.2003, 0.8262, 0.6465], ["N", 0.5833, 0.3562, 0.7887], ["Hf", 0.0159, 0.8298, 0.9336], ["O", 0.6479, 0.8307, 0.9587], ["O", 0.5358, 0.0134, 0.7637], ["N", 0.3376, 0.4932, 0.7085], ["O", 0.5673, 0.8403, 0.8157], ["O", 0.4982, 0.5327, 0.7608], ["Hf", 0.8225, 0.9896, 0.8877], ["Hf", 0.7904, 0.4819, 0.9282], ["O", 0.1061, 0.1812, 0.7378], ["Pr", 0.1632, 0.135, 0.6843], ["N", 0.8769, 0.1, 0.7886], ["Hf", 0.6947, 0.5776, 0.8021], ["O", 0.3727, 0.6891, 0.64], ["O", 0.6953, 0.1795, 0.8301], ["O", 0.6371, 0.5215, 0.9147], ["O", 0.2476, 0.2522, 0.8562], ["N", 0.8045, 0.599, 0.7628], ["N", 0.3972, 0.9554, 0.7054], ["O", 0.3506, 0.2623, 0.912], ["Hf", 0.487, 0.2001, 0.9364], ["O", 0.5167, 0.0057, 0.6458], ["Pr", 0.7761, 0.9691, 0.6734], ["Pr", 0.9454, 0.7547, 0.86], ["O", 0.6507, 0.353, 0.961], ["O", 0.1184, 0.8707, 0.7952], ["O", 0.6855, 0.2977, 0.9061]]}, "definitions": "The barrier for holes is the channel's valence edge less the insulator's, and that for electrons is the insulator's conduction edge less the channel's. By our own rule, the glass's valence edge passes over one filled level for every 20 anions, which in oxides usually puts it 0.2 to 0.7 eV under the highest, and with nitrogen can put it further. Its conduction edge passes over up to as many empty levels that are spread over fewer than ten atoms.", "run_times": ["r²SCAN and HSE06 on the channel's crystal in our DFT code (4 atoms): 11 s on 16 vCPUs (Intel Xeon).", "melt, quench and vibrations of the glass with PET-MAD, 6 runs (99 atoms): 1,140 to 2,094 s each on 4 vCPUs (AMD EPYC).", "r²SCAN relaxation of the glass in our DFT code, 6 runs (99 atoms): 372 to 2,783 s each on 16 vCPUs (Intel Xeon).", "levels of the glass in our DFT code, once with HSE06 and twice with dielectric-dependent PBE0, 6 runs (99 atoms): 590 to 919 s each on 16 vCPUs (Intel Xeon).", "melt and quench of the insulator on the channel with PET-MAD, 10 runs (283 atoms): 913 to 1,667 s each on 16 vCPUs (AMD EPYC, Intel Xeon).", "r²SCAN relaxation of the stack in our DFT code, 10 runs (373 atoms): 559 to 2,962 s each on 16 vCPUs (Intel Xeon)."]}